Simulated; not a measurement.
{"formula": "MgZnO2", "space_group": "Pmc2_1", "property": "spin–orbit splittings at the band edges", "method": {"name": "r²SCAN with spin–orbit coupling", "program": "dft", "known_error": "In our tests on 11 semiconductors with no atom heavier than tellurium, r²SCAN's split-off energies were typically 5% under the measured ones (in Carrier and Wei, arXiv:cond-mat/0403409), while its gaps are usually too narrow, and its spin splittings have had only one test against measurement (Sakano et al., arXiv:1205.3005)."}, "notes": ["The bands, and so the gap, were made self-consistent with spin–orbit coupling, with no atom moved.", "The remaining notes are on the crystal's structure and ground state.", "The gap in r²SCAN is typically 20 to 30% too narrow, by our tests."], "structure": {"cell": {"a": 3.265, "b": 5.614, "c": 5.153}, "sites": [["Mg", "2a", 0, 0.1706, 0], ["Zn", "2b", 0.5, 0.3329, 0.5002], ["O", "2a", 0, 0.1638, 0.6163], ["O", "2b", 0.5, 0.3324, 0.1146]], "relaxed_in": "r²SCAN", "starting_structure": "an ordered model of a disordered alloy, made by putting other elements into a structure from the Materials Project or the Crystallography Open Database and relaxing it with the learned potential PET-OMat"}, "values": {"r²SCAN_gap_without_the_coupling_eV": 2.66, "r²SCAN_gap_with_the_coupling_eV": 2.66, "valence_top_at": "Γ", "conduction_bottom_at": "Γ", "valence_spin_splitting_meV": 0, "valence_spin_splitting_coefficient_α_eV_Å": 0.05, "conduction_spin_splitting_meV": 0, "conduction_spin_splitting_coefficient_α_eV_Å": "under 0.05"}, "measured": ["Measured on Mg0.5Zn0.5O (alloy): band gap 4.5 eV (film).", "Measured on MgZnO2 (alloy, P63mc): band gap 4.5 eV (film)."], "ground_state": {"method": "r²SCAN", "program": "dft", "energy_above_hull_meV_per_atom": 51, "magnetic_order": "none"}, "notes_on_the_results": {"notes": ["Without the coupling, neither edge is a threefold level that lies clear of the other bands, so no split-off energy is given.", "Spins at the valence edge: the band's two branches lie within 1 meV of each other. Near Γ they part by 2αk, with a linear coefficient α of 0.05 eV Å along [1 0 0] and next to nothing across it. The spins keep mostly to one axis, along [0 1 0]. Their component along it makes up 100% of their squared length, with each direction of k weighted by its splitting squared. By the same measure, Rashba's pattern makes up 56%.", "Spins at the conduction edge: the band's two branches lie within 1 meV of each other. Near Γ they have no splitting that is linear in k, or one with a coefficient under 0.05 eV Å."]}, "run_times": {"this_property": ["r²SCAN+SOC single point with band energies (8 atoms, 90 k-points, with a search for the band edges over many further k-points): 13 s on 16 vCPUs (AMD EPYC)."]}}